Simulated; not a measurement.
{"formula": "Ag2GaAlO4", "space_group": "P-3m1", "property": "Seebeck coefficient against doping and temperature", "of": {"carriers": "electrons"}, "method": {"name": "Boltzmann equation at a constant relaxation time, on HSE06's bands with spin–orbit coupling, as our own script fitted them to its levels and r²SCAN's", "program": "The DFT code and BoltzTraP2 26.3.1", "known_error": "In our only tests with gaps over 1 eV in r²SCAN, on three oxides and TiCoSb, whose gaps reach 2.2 eV, it fell short of all 14 measured coefficients, typically by a third. Our checks add no k-points between the lines that a note describes, so a value can occasionally be off by several times what they show, above all where many bands cross near an edge, as in a supercell."}, "notes": ["Each mass is that of one parabolic band with as many electrons and the same conductivity or Seebeck coefficient.", "The values without an axis are for grains of all orientations side by side.", "While one sign of carrier conducts, the coefficient depends on how the relaxation time changes with energy, and not on its length. The second set of values has scattering in proportion to the density of states, which in doped crystals missed measurements by more, nearly always falling short, and sometimes had the wrong sign.", "The highest power factor is sought among the dopings of 10¹⁷ to 10²¹ per cm³ that give the coefficient the carriers' own sign, and leave the Fermi level within 0.5 eV of the gap.", "Doping only moves the Fermi level in the static crystal's bands, which is crude at 10²¹ per cm³. Phonon drag and polarons are left out, and whether the crystal can be so doped or so heated isn't calculated.", "The remaining notes are on the crystal's structure and ground state.", "r²SCAN puts Cu's and Ag's filled d levels too high, so such a compound's gap is typically 0.8 to 1.5 eV too narrow, and can close."], "caution": "Some of these results are doubtful; see the notes after them.", "values": {"net_doping_per_cm3": [1e+18, 1e+19, 1e+20, 1e+21], "seebeck_coefficient_microvolt_per_K": {"300 K": [-396, -206, -66, null], "600 K": [-487, -292, -121, null], "900 K": [-542, -345, -163, null]}, "seebeck_coefficient_with_scattering_by_density_of_states_microvolt_per_K": {"300 K": [-350, -164, -39, null], "600 K": [-437, -243, -79, null], "900 K": [-487, -291, -113, null]}, "seebeck_coefficient_by_axis_microvolt_per_K": {"a": {"300 K": [-394, -204, -64, null], "600 K": [-485, -289, -118, null], "900 K": [-539, -342, -160, null]}, "c": {"300 K": [-397, -207, -67, null], "600 K": [-490, -294, -123, null], "900 K": [-544, -348, -165, null]}}, "conductivity_over_relaxation_time_1e18_per_ohm_m_s": {"300 K": [0.064, 0.64, 6.0, null], "600 K": [0.061, 0.61, 5.8, null], "900 K": [0.059, 0.58, 5.6, null]}, "conductivity_over_relaxation_time_by_axis_1e18_per_ohm_m_s": {"a": {"300 K": [0.044, 0.43, 4.0, null], "600 K": [0.041, 0.41, 3.8, null], "900 K": [0.039, 0.39, 3.6, null]}, "c": {"300 K": [0.1, 1.0, 10, null], "600 K": [0.1, 1.0, 9.8, null], "900 K": [0.098, 0.98, 9.5, null]}}, "fermi_level_above_the_conduction_band_bottom_eV": {"300 K": [-0.05, 0.02, 0.16, null], "600 K": [-0.16, -0.04, 0.14, null], "900 K": [-0.29, -0.11, 0.11, null]}, "conductivity_mass_in_electron_masses": {"300 K": [0.44, 0.44, 0.47, null], "600 K": [0.46, 0.46, 0.49, null], "900 K": [0.48, 0.48, 0.51, null]}, "seebeck_mass_in_electron_masses": {"300 K": [0.47, 0.47, 0.48, null], "600 K": [0.48, 0.48, 0.49, null], "900 K": [0.49, 0.49, 0.5, null]}, "highest_power_factor_over_relaxation_time_1e10_W_per_m_K2_s": {"300 K": 3.1, "600 K": 8.5, "900 K": 15}, "doping_at_that_power_factor_per_cm3": {"300 K": 3e+19, "600 K": 8e+19, "900 K": 1e+20}, "seebeck_coefficient_at_that_power_factor_microvolt_per_K": {"300 K": -132, "600 K": -133, "900 K": -140}, "gap_of_these_bands_eV": 2.41}, "structure": {"cell": {"a": 2.931, "c": 12.349}, "sites": [["Ag", "2d", "1/3", "2/3", 0.253], ["Ga", "1a", 0, 0, 0], ["Al", "1b", 0, 0, 0.5], ["O", "2d", "1/3", "2/3", 0.0827], ["O", "2d", "1/3", "2/3", 0.4238]], "relaxed_in": "r²SCAN", "starting_structure": "a calculated one from the Open Quantum Materials Database"}, "ground_state": {"method": "r²SCAN", "program": "dft", "energy_above_hull_meV_per_atom": 8, "magnetic_order": "none"}, "notes_on_the_results": {"notes": ["The bands are r²SCAN's, corrected by a fit to HSE06's own levels at 46 k-points. Near the edges the fit misses a point that is left out of it by about 1 meV, on average.", "The bands have a gap of 2.41 eV, against a gap of 1.49 eV in r²SCAN with spin–orbit coupling.", "The sums count the calculated bands' states within 1.2 eV of the band edges, with BoltzTraP2's limit on the Fermi function's argument (fd._FD_XMAX) set to 60. For the second set, our script finds the mean squared velocity at each energy in bins of 0.005 meV, on up to eight randomly shifted k-meshes.", "BoltzTraP2 interpolated the bands from 3,316 k-points that symmetry leaves distinct, and misses further points near the edges by about 1 meV. The crystal's lattice planes lie up to 12.3 Å apart, so each k-point near a band edge was put on a line of 16 across the zone, at right angles to those planes. As a check, the sums were repeated with lines of half as many, and with a Fourier series that is smoother from one line to the next, each time with other random shifts. That changes the given tables of Seebeck coefficients and conductivities by 1% or less, with a coefficient's size taken as at least 86 μV/K and at most 500.", "A null Seebeck coefficient at one doping is where the Fermi level would lie over 0.5 eV beyond the gap, which wasn't calculated."]}, "run_times": {"this_property": ["r²SCAN+SOC single point with band energies, 21 runs (8 atoms, 128 k-points): from 10 s (bands at 48 k-points) to 1.8 min (bands at 179 k-points) on 16 vCPUs, summing to 16 min.", "r²SCAN+SOC single point with band energies, 3 runs (8 atoms, 128 k-points): from 13 s (bands at 4 k-points) to 17 s (bands at 14 k-points) on 4 vCPUs (AMD EPYC), summing to 43 s.", "Gaussian-process model of a hybrid's correction to the bands, 3 runs: 1 to 2 s each on 4 vCPUs (AMD EPYC), summing to 5 s.", "HSE06+SOC single point with band energies, 2 runs (8 atoms, 72 k-points, light settings): 45 s (bands at 14 k-points) and 48 s (bands at 18 k-points) on 16 vCPUs (AMD EPYC).", "BoltzTraP2, band interpolation and Boltzmann transport, 3 runs (8 atoms, 4 bands): from 25 s (1,680 irreducible k-points) to 2.2 min (3,316 irreducible k-points) on 4 vCPUs (AMD EPYC), summing to 4.5 min.", "Together these used 5.1 vCPU-hours."]}}